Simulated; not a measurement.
{"formula": "SrAgCuSe2", "space_group": "C2/m", "property": "Bader charges", "method": {"name": "r²SCAN, with Bader's analysis of the density", "program": "our DFT code", "known_error": "In our tests on over 100 crystals, our DFT code's and VASP's mean charges of an element differed by 0.01 e in the median, and by about 0.3 e at most, in perchlorates, where our DFT code's match a calculation with all the electrons."}, "notes": ["Sites are numbered by element in the order of the structure's list, and are given only where an element's atoms differ by 0.05 e or more.", "A Bader charge is not an oxidation state: in a salt it's usually smaller, and in an alloy it also counts how the atoms share the space.", "Our own script averages the atoms' charges, and gives any maximum of the density on a bond between two like atoms of a non-metal or metalloid to those atoms.", "The remaining notes are on the crystal's structure and ground state.", "r²SCAN puts Cu's and Ag's filled d levels too high, so such a compound's gap is typically 0.6 to 1.1 eV too narrow, and can close."], "caution": "The crystal's structure or ground state is in some doubt; see the notes after the results.", "structure": {"cell": {"a": 12.372, "b": 4.167, "c": 10.07, "beta": 118.92}, "sites": [["Ag", "4i", 0.0823, 0, 0.4239], ["Sr", "4i", 0.3226, 0, 0.8406], ["Cu", "4i", 0.4236, 0, 0.2472], ["Se", "4i", 0.0738, 0, 0.8778], ["Se", "4i", 0.3186, 0, 0.3934]], "relaxed_in": "r²SCAN", "starting_structure": "a calculated one from the Alexandria database"}, "values": {"mean_charges_e": {"Ag": 0.28, "Sr": 1.5, "Cu": 0.26, "Se": -1.02}, "charges_of_unlike_sites_e": {"Se1": -1.11, "Se2": -0.94}, "mean_basin_volumes_Å3": {"Ag": 19.7, "Sr": 19.6, "Cu": 15.4, "Se": 29.4}}, "ground_state": {"method": "r²SCAN", "program": "our DFT code", "energy_above_hull_meV_per_atom": 94, "magnetic_order": "none"}, "notes_on_the_results": {"notes": ["The remaining notes are on the crystal's structure and ground state.", "The crystal's relaxation moved far from the starting structure."]}, "run_times": {"this_property": ["Our DFT code, r²SCAN single point with Bader charges (10 atoms, 180 k-points): 21 s on 4 vCPUs (AMD EPYC)."]}}